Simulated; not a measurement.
{"material": "amorphous In₁₉Te₈₁", "family": "infrared chalcogenide glasses", "design": {"base": "Te", "second": "In", "second_percent": 19, "third": null, "third_percent": 0, "fourth": null, "fourth_percent": 0}, "nominal_atomic_percent": {"In": 19.0, "Te": 81.0}, "method": "One cell of this glass, which learned potentials quenched from the melt and DFT then relaxed. One cell's values scatter about the glass's. The melts were cooled under a load, which was chosen to bring six trial glasses near their measured densities. So fast a quench leaves more disorder than a real glass has, and the composition may really crystallise or unmix. VASP then calculated the cells in r²SCAN+rVV10 at one k-point, without spin. A learned potential proposes how the ions follow a strain or a field, and directions in which it slides are pinned. That can leave one cell's modulus a fifth too high. The moduli are Voigt's averages, an upper bound. Neighbours are counted within 0.4 Å of the sum of their covalent radii but not across four-membered rings, and their means are over the atoms. The mean bond length averages each kind of bond's median. The formation energy is from the elements' crystals and molecules, with no correction. The electrons' responses are plain r²SCAN's. The spectrum is of independent electrons on a finer mesh, with the empty bands raised by HSE06's shift. Tauc's line is fitted where α is 100,000 to 400,000 per cm. The index is at 1550 nm, from that spectrum alone. The index leaves out the defects' absorption, below the Tauc gap or under 0.25 eV in r²SCAN. A nearly gapless cell's index can be a fifth from the others'.", "check_against_measurements": {"summary": "Against measurements on chalcogenide films and glasses, this method's mean error, and its root-mean-square error in a change, were: density 3% low and 4% (32 cases, and 1 with no value); Young's modulus 14% low and 20% (32 cases); index 7% high and 11% (18 cases); dielectric constant κ 4% high and 24% (8 cases, and 2 with no value); Tauc gap 22% low and 29% (27 cases). Over amorphous materials of all sorts, they were 1% high and 2% for 50 bond lengths, and 1% high and 13% for 53 coordination numbers. Between like materials the Tauc gap did no better than predicting no change. There were too few cases to judge dielectric constant κ. No formation energy or thermal conductivity was compared.", "properties": {"density": {"bar": "met", "least_change_taken_as_resolved": "10%"}, "Young's modulus": {"bar": "missed, with an error in a change of 20%, against a bar of 13% and 44% for predicting no change", "least_change_taken_as_resolved": "22%"}, "refractive index": {"bar": "missed, with an error in a change of 11%, against a bar of 3.5% and 22% for predicting no change", "least_change_taken_as_resolved": "13%"}, "mean bond length": {"bar": "missed, with an error in a change of 2.7% among films, against a bar of 2% and 22% for predicting no change", "least_change_taken_as_resolved": "4%"}, "mean coordination number": {"bar": "missed, with an error in a change of 13% (15% among films), against a bar of 10% and 69% for predicting no change", "least_change_taken_as_resolved": "17%"}}, "failed": {"Tauc gap, between like materials": "an error in a change of 29%, against a bar of 9% and 24% for predicting no change"}}, "atoms_in_the_cell": {"In": 20, "Te": 83}, "density_g_per_cm3": 5.813, "youngs_modulus_gpa": 22.531, "mean_coordination": 3.049, "mean_bond_length_angstrom": 2.898, "formation_energy_ev_per_atom": -0.103, "bulk_modulus_gpa": 19.717, "shear_modulus_gpa": 8.603, "failures": [], "structure_from_the_learned_potential": {"cubic_cell_side_angstrom": 15.269, "positions_angstrom": {"In": [[8.359, 4.925, 3.506], [7.871, 11.758, 2.33], [8.211, 3.732, 14.572], [1.738, 1.253, 14.198], [0.711, 5.067, 13.545], [9.871, 1.246, 6.216], [10.997, 2.691, 2.146], [2.745, 2.576, 5.847], [6.489, 13.638, 9.111], [4.599, 5.338, 7.587], [5.952, 8.216, 1.312], [3.192, 11.081, 9.703], [1.258, 0.214, 2.871], [0.958, 3.798, 9.375], [4.638, 1.048, 0.998], [12.569, 3.083, 12.874], [8.744, 8.727, 4.351], [3.292, 8.935, 13.94], [12.066, 11.144, 3.741], [3.292, 13.83, 6.318]], "Te": [[2.43, 6.358, 0.067], [8.71, 11.246, 13.291], [1.3, 6.752, 9.439], [12.078, 8.539, 9.062], [14.699, 12.118, 4.082], [3.39, 7.192, 11.318], [10.491, 1.457, 11.581], [0.56, 10.104, 9.982], [0.541, 9.95, 14.269], [9.959, 8.943, 12.329], [13.027, 2.651, 4.044], [13.86, 12.081, 10.385], [10.386, 13.055, 2.415], [14.523, 0.662, 12.929], [8.952, 12.873, 6.321], [13.569, 4.429, 10.476], [13.928, 14.997, 1.86], [14.118, 8.405, 5.24], [4.155, 15.153, 13.702], [1.274, 4.756, 4.848], [10.872, 5.592, 12.772], [3.657, 13.862, 9.12], [0.265, 7.818, 1.229], [11.521, 0.824, 0.137], [8.652, 2.104, 3.629], [11.327, 11.526, 15.257], [3.622, 13.944, 2.55], [1.12, 0.267, 5.749], [5.844, 1.572, 11.698], [1.887, 13.449, 15.199], [12.127, 9.172, 1.734], [12.528, 9.68, 13.084], [8.946, 0.997, 14.174], [10.328, 6.415, 5.056], [13.66, 6.818, 7.479], [6.869, 10.076, 11.346], [7.484, 14.569, 11.494], [3.558, 2.866, 8.519], [1.375, 12.263, 12.666], [10.415, 10.405, 5.946], [8.585, 9.107, 1.541], [2.093, 2.539, 1.448], [2.347, 3.305, 12.16], [2.7, 6.807, 6.111], [11.732, 14.266, 11.978], [7.522, 3.166, 10.033], [7.339, 0.001, 1.417], [10.493, 3.473, 7.741], [13.054, 6.947, 14.348], [7.269, 0.297, 7.169], [12.196, 0.197, 5.057], [0.691, 0.645, 10.512], [5.675, 3.79, 0.464], [14.69, 3.494, 6.946], [4.583, 5.156, 13.306], [8.112, 5.029, 12.022], [6.01, 8.236, 4.897], [9.929, 5.128, 1.071], [2.168, 8.806, 3.032], [2.92, 11.085, 5.709], [4.192, 11.381, 12.348], [4.341, 9.349, 7.791], [12.709, 2.154, 8.698], [14.765, 6.897, 11.797], [14.497, 12.574, 0.543], [6.062, 7.633, 13.813], [5.78, 7.183, 9.422], [12.653, 6.657, 3.356], [14.662, 14.094, 8.756], [13.902, 4.135, 15.181], [0.161, 11.004, 6.538], [7.677, 11.114, 8.808], [6.589, 12.907, 0.123], [3.935, 10.186, 1.403], [5.546, 14.711, 4.744], [9.999, 12.658, 10.4], [5.15, 2.498, 4.455], [11.035, 13.839, 8.002], [5.718, 6.063, 3.104], [8.139, 6.873, 7.52], [10.153, 6.642, 9.516], [6.314, 11.748, 4.727], [6.879, 4.27, 6.298]]}}, "structure_relaxed_by_dft": {"cubic_cell_side_angstrom": 15.441, "positions_angstrom": {"In": [[8.351, 4.811, 3.755], [7.956, 11.828, 2.315], [8.227, 3.775, 14.761], [1.616, 1.443, 14.381], [0.697, 5.12, 13.64], [10.001, 1.318, 6.309], [11.003, 2.678, 2.125], [2.836, 2.552, 5.843], [6.759, 13.992, 9.283], [5.075, 5.474, 7.5], [6.053, 8.202, 1.207], [3.503, 11.342, 9.767], [1.214, 0.246, 2.96], [1.013, 3.854, 9.367], [4.531, 1.082, 1.312], [12.591, 3.287, 12.948], [8.808, 8.722, 4.356], [3.27, 8.923, 14.006], [12.137, 11.217, 3.73], [3.214, 13.95, 6.4]], "Te": [[2.488, 6.353, 15.434], [9.059, 11.524, 13.88], [1.31, 6.811, 9.634], [12.373, 8.765, 9.264], [14.896, 11.928, 4.038], [3.499, 7.285, 11.342], [10.498, 1.623, 11.7], [0.843, 10.49, 10.403], [0.559, 10.045, 14.572], [10.061, 9.516, 12.203], [13.09, 2.745, 3.977], [13.843, 12.064, 10.324], [10.495, 13.118, 2.298], [14.635, 0.785, 13.025], [8.972, 13.044, 6.265], [13.712, 4.444, 10.519], [14.073, 15.263, 1.897], [14.379, 8.565, 5.482], [3.943, 15.293, 14.098], [1.438, 4.851, 4.957], [10.976, 5.768, 12.955], [3.847, 14.123, 9.165], [0.408, 7.741, 1.364], [11.533, 0.812, 0.079], [8.721, 1.98, 3.644], [11.605, 11.585, 15.322], [3.413, 13.901, 2.516], [1.069, 0.309, 5.872], [5.783, 1.472, 11.878], [1.742, 13.794, 15.366], [12.238, 9.151, 1.786], [12.707, 9.732, 13.211], [9.003, 1.033, 14.31], [10.43, 6.444, 5.1], [13.825, 6.919, 7.692], [7.063, 10.545, 11.486], [7.252, 14.555, 11.939], [3.7, 3.033, 8.486], [1.362, 12.108, 12.851], [10.494, 10.45, 5.913], [8.669, 9.154, 1.547], [1.955, 2.602, 1.494], [2.37, 3.381, 12.228], [2.794, 6.844, 6.372], [11.955, 14.705, 11.93], [7.315, 3.077, 10.239], [7.32, 15.361, 1.382], [10.447, 3.578, 7.873], [13.145, 7.026, 14.483], [7.413, 0.173, 7.062], [12.268, 0.279, 4.944], [0.745, 0.494, 10.703], [5.625, 3.803, 0.344], [14.846, 3.605, 6.959], [4.614, 5.244, 13.32], [8.289, 4.945, 12.124], [6.109, 8.063, 4.976], [9.883, 5.134, 1.155], [2.399, 8.652, 3.089], [2.754, 11.151, 5.895], [4.368, 11.427, 12.491], [4.461, 9.522, 7.844], [12.833, 2.3, 8.737], [14.912, 6.964, 11.931], [14.709, 12.645, 1.169], [6.094, 7.714, 13.843], [6.119, 7.466, 9.371], [12.731, 6.798, 3.491], [14.652, 14.328, 8.995], [14.067, 4.127, 15.262], [0.119, 10.892, 6.868], [7.821, 11.437, 8.844], [6.429, 12.986, 0.244], [4.016, 10.172, 1.383], [5.399, 14.606, 4.597], [10.518, 12.928, 10.298], [4.993, 2.073, 4.14], [11.216, 14.139, 7.857], [5.773, 6.04, 3.022], [8.453, 7.632, 7.785], [10.335, 6.998, 9.766], [6.519, 11.776, 4.767], [7.264, 4.104, 6.418]]}}, "run_times": ["melt and quench on a learned NEP in LAMMPS, and an anneal on PET-MAD-S 1.6, 6 runs (97 to 104 atoms): 622 to 675 s each on 4 vCPUs (AMD EPYC).", "r²SCAN+rVV10 relaxation in VASP, 6 runs (97 to 104 atoms): 970 to 3,260 s each on 16 vCPUs (AMD EPYC, Intel Xeon).", "r²SCAN response to a field in VASP, with no result, 3 runs: 94 to 174 s each on 16 vCPUs (AMD EPYC).", "r²SCAN+rVV10 elastic constants in VASP, 6 runs (97 to 104 atoms): 739 to 1,650 s each on 16 vCPUs (AMD EPYC, Intel Xeon).", "HSE06 levels in VASP, 4 runs (97 to 104 atoms): 167 to 227 s each on 16 vCPUs (AMD EPYC).", "r²SCAN optical spectrum in VASP, 4 runs (97 to 104 atoms): 360 to 815 s each on 16 vCPUs (AMD EPYC).", "r²SCAN response to a field in VASP (103 atoms): 1,722 s on 16 vCPUs (AMD EPYC).", "r²SCAN+rVV10 force constants in VASP (103 atoms): 711 s on 16 vCPUs (AMD EPYC)."]}